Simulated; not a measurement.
{"formula": "Sc8RuIr2", "space_group": "C2/m", "property": "Bader charges", "method": {"name": "r²SCAN, with Bader's analysis of the density", "program": "our DFT code", "known_error": "In our tests on over 100 crystals, our DFT code's and VASP's mean charges of an element differed by 0.01 e in the median, and by about 0.3 e at most, in perchlorates, where our DFT code's match a calculation with all the electrons."}, "notes": ["Sites are numbered by element in the order of the structure's list, and are given only where an element's atoms differ by 0.05 e or more.", "A Bader charge is not an oxidation state: in a salt it's usually smaller, and in an alloy it also counts how the atoms share the space.", "Our own script averages the atoms' charges, and gives any maximum of the density on a bond between two like atoms of a non-metal or metalloid to those atoms.", "Electrons between the atoms, as in an electride, count as an atom's unless the density has a maximum there.", "The values leave out spin–orbit coupling."], "values": {"mean_charges_e": {"Sc": 1.34, "Ru": -3.69, "Ir": -3.51}, "charges_of_unlike_sites_e": {"Sc1": 1.29, "Sc2": 1.39, "Sc3": 1.36, "Sc4": 1.32}, "mean_basin_volumes_Å3": {"Sc": 13.0, "Ru": 41.4, "Ir": 38.5}}, "structure": {"cell": {"a": 15.87, "b": 4.61, "c": 6.404, "beta": 108.51}, "sites": [["Sc", "4i", 0.0992, 0, 0.4524], ["Sc", "4i", 0.1653, 0, 0.956], ["Sc", "4i", 0.3012, 0, 0.7028], ["Sc", "4i", 0.4716, 0, 0.2087], ["Ru", "2a", 0, 0, 0], ["Ir", "4i", 0.3177, 0, 0.3094]], "relaxed_in": "r²SCAN", "starting_structure": "a calculated one from the Alexandria database"}, "ground_state": {"method": "r²SCAN", "program": "our DFT code", "energy_above_hull_meV_per_atom": 41, "magnetic_order": "none"}, "run_times": {"this_property": ["Our DFT code, r²SCAN single point with Bader charges (11 atoms, 432 k-points): 20 s on 16 vCPUs (AMD EPYC)."]}}